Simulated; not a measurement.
{"formula": "Tm6CoBi2", "space_group": "P-62m", "property": "Bader charges", "method": {"name": "r²SCAN+rVV10, with Bader's analysis of the density", "program": "our DFT code", "known_error": "In our tests on ten compounds of lanthanides with 4f in the core, our DFT code's charge on the lanthanide was 0.03 to 0.08 e higher than VASP's, and no other element's differed by more."}, "notes": ["Sites are numbered by element in the order of the structure's list, and are given only where an element's atoms differ by 0.05 e or more.", "A Bader charge is not an oxidation state: in a salt it's usually smaller, and in an alloy it also counts how the atoms share the space.", "Our own script averages the atoms' charges, and gives any maximum of the density on a bond between two like atoms of a non-metal or metalloid to those atoms.", "Electrons between the atoms, as in an electride, count as an atom's unless the density has a maximum there.", "The values leave out spin–orbit coupling.", "The remaining notes are on the crystal's structure and ground state.", "Tm is calculated as trivalent, with its 4f electrons held in the core, so their moment and levels are left out. Its PAW file is pslibrary's, regenerated with an added f projector that was set by agreement with VASP.", "r²SCAN puts the magnetic metals Cr, Fe and Co too low in energy beside many of their compounds, so one that has been made can seem unstable, most of all where that element is among its competing phases.", "The ground state's values with spin–orbit coupling are our DFT code's without it, plus the changes that VASP finds in r²SCAN, since our DFT code can't add it with our PAW files that hold 4f electrons in the core.", "r²SCAN+rVV10 can give a metal moments that are too large, or that the real one lacks, and can choose the wrong order."], "structure": {"cell": {"a": 8.149, "c": 4.06}, "sites": [["Tm", "3f", 0.3906, 0, 0], ["Tm", "3g", 0.766, 0, 0.5], ["Co", "1a", 0, 0, 0], ["Bi", "2d", "1/3", "2/3", 0.5]], "relaxed_in": "r²SCAN+rVV10", "starting_structure": "a calculated one from the Materials Project"}, "values": {"mean_charges_e": {"Tm": 1.1, "Co": -2.71, "Bi": -1.95}, "charges_of_unlike_sites_e": {"Tm1": 1.19, "Tm2": 1.01}, "mean_basin_volumes_Å3": {"Tm": 20.3, "Co": 31.1, "Bi": 40.1}}, "ground_state": {"method": "r²SCAN+rVV10", "program": "our DFT code", "energy_above_hull_meV_per_atom": 8, "magnetic_order_without_4f_moments": "ferromagnetic"}, "notes_on_the_results": {"notes": ["The remaining notes are on the crystal's structure and ground state.", "Its lanthanide's own metal may have a lower magnetic order or stacking than we have counted, which could raise the energy above the hull slightly."]}, "run_times": {"this_property": ["Our DFT code, r²SCAN+rVV10 single point with Bader charges (9 atoms, 432 k-points, spin-polarised): 73 s on 16 vCPUs (AMD EPYC)."]}}